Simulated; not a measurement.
{"formula": "Cs2PtC2", "space_group": "P-3m1", "property": "point defect", "of": {"defect": "Si on C's site"}, "method": {"name": "r²SCAN supercell at one k-point, searched from several starting structures in PBEsol, corrected for its size, and set against HSE06's band edges", "program": "VASP 6.6.1, with our DFT code for the band edges and the permittivity, and pydefect 0.10.1 for the correction"}, "notes": ["Charges from +2 to −2 were calculated, in a supercell of 50 atoms whose images lie 11.4 Å apart. There, at one mean-value k-point, away from Γ, VASP relaxed twelve defect structures with PBEsol, and then, with r²SCAN, the best at each charge that the defect held. A relaxation stops, often at its first step in the second functional, once it is predicted to gain under 4 meV more in the first or 8 meV in the second, and that gain is counted. One that runs out of steps may have up to 50 meV left. The size correction (after Kumagai and Oba) uses a static permittivity of 7 to 27 by axis.", "The band edges are HSE06's, by our DFT code, 1.9 eV apart. Aligned by the mean electrostatic potential, HSE06's valence-band top lies 0.42 eV below r²SCAN's, and its conduction-band bottom 0.17 eV above r²SCAN's, whose gap is 1.34 eV with the supercell's settings. These values leave out spin–orbit coupling, which narrows the ground state's gap by 0.41 eV. Unless it is said below, a deep level stays put while those edges move, so its depth changes by that edge's shift.", "An electron that might trap itself beside it wasn't sought. Only the nearest neighbours are listed, so longer bonds may be left out.", "The remaining notes are on the crystal's structure and ground state.", "In an intermetallic compound, boride, carbide or silicide of a transition metal, the gap in r²SCAN can be too wide as well as too narrow.", "With spin–orbit coupling a gap in r²SCAN is usually too narrow, so it needn't be nearer the real one than the gap without."], "caution": "Some of these results are doubtful; see the notes after them.", "structure": {"cell": {"a": 5.69, "c": 5.216}, "sites": [["Cs", "2d", "1/3", "2/3", 0.2757], ["Pt", "1a", 0, 0, 0], ["C", "2c", 0, 0, 0.3786]], "relaxed_in": "r²SCAN", "starting_structure": "a measured one from the Crystallography Open Database"}, "values": {"stable_charges": null, "transition_levels": null, "formation_energy_with_fermi_level_at_valence_band_top_eV": null, "formation_energy_with_fermi_level_in_mid_gap_eV": null}, "ground_state": {"method": "r²SCAN", "program": "our DFT code", "energy_above_hull_meV_per_atom": 0, "magnetic_order": "none"}, "notes_on_the_results": {"notes": ["The defect's levels aren't settled, since the search for a trapped hole found only one that is spread over many atoms, whose depth this method can't give.", "What follows is what came out all the same, and none of it is settled. The states that are counted give no level in the gap.", "At a charge of 0, it has 1 C at 1.67 Å, where C had 1 C at 1.27 Å.", "Formation energy, not settled: 2.55 eV with the Fermi level in mid-gap (2.55 eV at the valence-band top and 2.55 eV at the conduction-band bottom), under the conditions of growth that favour the defect most, with chemical potentials, counted from the elements at 0 K, of −0.97 eV for Si and −0.09 eV for C, in equilibrium with elemental Cs, solid CsC₈ (structure by analogy) and solid Cs₃Pt₅Si₃ (structure by analogy)."], "on_the_method": {"known_error": "This sort of defect wasn't checked systematically, but donors' levels deeper than 0.1 eV were 0.4 eV from measured ones on average, and anion vacancies' 0.6 eV; formation energies were 0.5 eV off for Schottky and Frenkel pairs, nearly all in halides, and a like calculation of neutral oxygen vacancies was 0.8 eV off."}}, "run_times": {"this_property": ["Our DFT code, r²SCAN single point, 2 runs (5 atoms): 7 s (80 k-points) and 7 s (336 k-points) on 4 vCPUs (AMD EPYC).", "Our DFT code, HSE06 single point with band energies (5 atoms, 5×5×5 k-mesh, bands at 8 k-points): 74 s on 16 vCPUs (Intel Xeon).", "Our DFT code, r²SCAN single point with band energies (5 atoms, 150 k-points, bands at 4 k-points): 7 s on 4 vCPUs (Intel Xeon).", "Our DFT code, r²SCAN DFPT Γ-point phonons, permittivity and Born charges with their ground state (5 atoms, 180 k-points, 9×9×9 k-mesh for the density and further k-points of its own for the field's response): 30 s on 16 vCPUs (AMD EPYC).", "Our DFT code, r²SCAN DFPT Γ-point phonons with their ground state (5 atoms, 750 k-points): 24 s on 16 vCPUs (AMD EPYC).", "pydefect, finite-size charge corrections, 12 runs: 2 to 3 s each on 4 vCPUs (AMD EPYC), summing to 27 s.", "Its runs, timed or not, include those on the perfect crystal, and any on an element, but not those behind its hull of competing phases."]}}